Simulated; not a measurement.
{"formula": "LuBiO2", "space_group": "R-3m", "property": "Seebeck coefficient against doping and temperature", "of": {"carriers": "holes"}, "method": {"name": "Boltzmann equation at a constant relaxation time, on HSE06's bands with spin–orbit coupling, as our own script fitted them to its levels and r²SCAN's", "program": "The DFT code and BoltzTraP2 26.3.1", "known_error": "In our tests on five undoped semimetals at 300 K, it had the wrong sign in two, and missed the measured coefficients by 8 to 79 μV/K, while it gave another, Fe₂VAl, a false gap of about 1 eV. In later tests with the DFT code on ScAs and WSi₂, whose bands overlap by over 1 eV, it had the right signs, and missed their small coefficients by up to 7 μV/K. Our only test on a doped crystal whose bands overlap by over 0.1 eV in r²SCAN was Cu₃SbSe₄, which is really a semiconductor, and there it missed measured coefficients by up to 370 μV/K."}, "notes": ["Each mass is that of one parabolic band with as many holes and the same conductivity or Seebeck coefficient. Those are of the holes alone, and count the undoped crystal's own among them. The Seebeck mass is null where no such band was found.", "While one sign of carrier conducts, the coefficient depends on how the relaxation time changes with energy, and not on its length. The second set of values has scattering in proportion to the density of states, which in doped crystals missed measurements by more, nearly always falling short, and sometimes had the wrong sign. Among undoped semimetals it had the measured sign in CoSi, NbP, NbAs, TaAs and ScAs, but on r²SCAN's bands not in Fe₂VAl.", "Doping only moves the Fermi level in the static crystal's bands, which is crude at 10²¹ per cm³. Phonon drag and polarons are left out, and whether the crystal can be so doped or so heated isn't calculated."], "caution": "Some of these results are doubtful; see the notes after them.", "values": {"net_doping_per_cm3": [1e+18, 1e+19, 1e+20, 1e+21], "seebeck_coefficient_microvolt_per_K": {"300 K": [0, 0, 2, -1], "600 K": [-1, -1, -1, -2], "900 K": [-2, -2, -2, -3]}, "seebeck_coefficient_with_scattering_by_density_of_states_microvolt_per_K": {"300 K": [1, 1, 1, 0], "600 K": [3, 3, 3, 0], "900 K": [5, 5, 5, 0]}, "seebeck_coefficient_by_axis_microvolt_per_K": {"a": {"300 K": [0, 0, 2, -1], "600 K": [-1, -1, -1, -2], "900 K": [-2, -2, -2, -3]}, "c": {"300 K": [-20, -19, -7, 21], "600 K": [-142, -141, -121, 25], "900 K": [-204, -203, -196, -32]}}, "conductivity_over_relaxation_time_1e18_per_ohm_m_s": {"300 K": [580, 580, 580, 580], "600 K": [580, 580, 580, 570], "900 K": [580, 580, 580, 570]}, "conductivity_over_relaxation_time_by_axis_1e18_per_ohm_m_s": {"a": {"300 K": [860, 860, 870, 870], "600 K": [880, 880, 870, 860], "900 K": [870, 870, 870, 860]}, "c": {"300 K": [0.58, 0.58, 0.58, 0.79], "600 K": [1.0, 1.0, 0.92, 0.84], "900 K": [1.9, 1.9, 1.7, 1.1]}}, "undoped_seebeck_coefficient_microvolt_per_K": {"300 K": 0, "600 K": -1, "900 K": -2}, "undoped_seebeck_coefficient_with_scattering_by_density_of_states_microvolt_per_K": {"300 K": 1, "600 K": 3, "900 K": 6}, "undoped_seebeck_coefficient_by_axis_microvolt_per_K": {"a": {"300 K": 0, "600 K": -1, "900 K": -2}, "c": {"300 K": -21, "600 K": -142, "900 K": -204}}, "undoped_conductivity_over_relaxation_time_1e18_per_ohm_m_s": {"300 K": 580, "600 K": 580, "900 K": 580}, "undoped_conductivity_over_relaxation_time_by_axis_1e18_per_ohm_m_s": {"a": {"300 K": 860, "600 K": 880, "900 K": 870}, "c": {"300 K": 0.58, "600 K": 1.0, "900 K": 1.9}}, "undoped_carriers_of_each_sign_per_cm3": {"300 K": 5.3e+21, "600 K": 5.3e+21, "900 K": 5.3e+21}, "fermi_level_below_the_valence_band_top_eV": {"300 K": [1.51, 1.51, 1.53, 1.67], "600 K": [1.51, 1.51, 1.53, 1.68], "900 K": [1.51, 1.52, 1.53, 1.68]}, "conductivity_mass_in_electron_masses": {"300 K": [0.64, 0.64, 0.64, 0.65], "600 K": [0.64, 0.64, 0.64, 0.65], "900 K": [0.64, 0.64, 0.64, 0.65]}, "seebeck_mass_in_electron_masses": {"300 K": [0.47, 0.47, null, null], "600 K": [0.34, 0.34, 0.34, 0.28], "900 K": [0.34, 0.34, 0.33, 0.28]}, "highest_power_factor_over_relaxation_time_1e10_W_per_m_K2_s": {"300 K": 0.26}, "doping_at_that_power_factor_per_cm3": {"300 K": 1e+20}, "seebeck_coefficient_at_that_power_factor_microvolt_per_K": {"300 K": 2}, "overlap_of_these_bands_eV": 3.43}, "structure": {"cell": {"a": 3.426, "c": 20.675}, "sites": [["Lu", "3a", 0, 0, 0], ["Bi", "3b", 0, 0, 0.5], ["O", "6c", 0, 0, 0.3846]], "relaxed_in": "r²SCAN", "starting_structure": "a calculated one from the Alexandria database"}, "ground_state": {"method": "r²SCAN", "program": "dft", "energy_above_hull_meV_per_atom": 114, "magnetic_order": "none"}, "notes_on_the_results": {"notes": ["The bands are r²SCAN's, corrected by a fit to HSE06's own levels at 62 k-points. Near the edges the fit misses a point that is left out of it by about 1 meV, on average.", "The bands have an overlap of 3.43 eV, against an overlap of 3.08 eV in r²SCAN with spin–orbit coupling. A narrow gap or an overlap can change much with the method, and these results with it.", "Within 0.3 eV of their top, the valence bands have maxima at Γ (one valley).", "BoltzTraP2 interpolated the bands from 738 k-points that symmetry leaves distinct, and misses further points in and around the overlap by about 4 meV.", "If the real crystal has a gap, even HSE06 may leave it too narrow or closed, since the structure was relaxed without one, which can move the bonds that set it.", "The undoped crystal's own electrons and holes change the coefficient by 10 μV/K or more up to 10²¹ per cm³ at 300 K, up to 10²¹ at 600 K and up to 10²¹ at 900 K, and the second set's often at heavier doping and lower temperature too. Those values, of which some even have their sign reversed, hang on the overlap, and on giving electrons and holes the same relaxation time.", "The undoped values hang on the overlap, and the coefficient above all on the assumption that electrons and holes have the same relaxation time. At 600 and 900 K the two sets disagree even in its sign, so the bands alone don't settle it.", "The values without an axis are for grains of all orientations side by side. It can conduct under 5% as well along c as it does at best, so the coefficient there is of little use, and a few carriers of the other sign can set it.", "The highest power factor is sought among the dopings of 10¹⁷ to 10²¹ per cm³ that give the coefficient the carriers' own sign, and leave the Fermi level within 0.5 eV of the overlap. At 600 and 900 K there is no such doping. At 300 K its coefficient is under 100 μV/K in size, so the carriers' own conduction of heat would leave a poor thermoelectric."]}, "run_times": {"this_property": ["r²SCAN+SOC single point with band energies, 7 runs (4 atoms, 722 k-points): from 8 s (bands at 52 k-points) to 13 s (bands at 150 k-points) on 16 vCPUs (AMD EPYC), summing to 73 s.", "r²SCAN+SOC single point with band energies, 3 runs (4 atoms, 722 k-points): from 14 s (bands at 7 k-points) to 21 s (bands at 14 k-points) on 4 vCPUs (AMD EPYC), summing to 53 s.", "Gaussian-process model of a hybrid's correction to the bands, 3 runs: 1 s each on 4 vCPUs (Intel Xeon), summing to 3 s.", "HSE06+SOC single point with band energies, 2 runs (4 atoms, 100 k-points, light settings): 25 s (bands at 20 k-points) and 38 s (bands at 28 k-points) on 16 vCPUs (AMD EPYC).", "BoltzTraP2, band interpolation and Boltzmann transport (4 atoms, 7 bands, 738 irreducible k-points): 39 s on 4 vCPUs (Intel Xeon).", "BoltzTraP2, band interpolation and search for valleys (4 atoms, 7 bands, 738 irreducible k-points): 33 s on 4 vCPUs (Intel Xeon).", "Together these used 45 vCPU-minutes."]}}